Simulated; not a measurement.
{"formula": "Na3ScF6", "space_group": "P2_1/c", "property": "point defect", "of": {"defect": "interstitial Sc"}, "method": {"name": "HSE06 supercell at one k-point, with the atoms held where r²SCAN left them after a search in PBEsol, and corrected for its size", "program": "VASP 6.6.1, with our DFT code for the band gap and the permittivities, and pydefect 0.10.1 for the correction"}, "notes": ["Charges from +3 to −1 were calculated, in a supercell of 80 atoms whose images lie 11.1 Å apart. There, at one mean-value k-point, away from Γ, VASP relaxed 15 defect structures with PBEsol, and then, with r²SCAN, the best at each charge that the defect held. A relaxation stops, often at its first step in the second functional, once it is predicted to gain under 4 meV more in the first or 8 meV in the second, and that gain is counted. One that runs out of steps may have up to 50 meV left. The size correction (after Kumagai and Oba) uses a static permittivity of 7 to 67 by axis.", "VASP then ran HSE06 on five of the defect's structures and on the perfect cell, with the atoms held. Those are the states that were stable in r²SCAN or might become so, with any other spin that lay lowest in PBEsol but that neither of the two could hold, and the hybrid hasn't tested any other charge. The valence-band top is the perfect cell's highest level, moved by r²SCAN's step from its k-point to the true top, and the gap of 9.3 eV is HSE06's by our DFT code.", "Where Sc has a partly filled d or f shell, its levels are less sure, since its structures and spins come from semilocal functionals, and a hybrid too can misplace such a shell.", "Each charge's spin was chosen at a k-point that splits degenerate levels, and in PBEsol unless another came close there, so a higher one may be the true one. Only its likeliest places were calculated, so a lower one may have been missed. Only the nearest neighbours are listed, so longer bonds may be left out.", "The remaining notes are on the crystal's structure and ground state.", "The gap of a halide in r²SCAN is typically 25 to 35% too narrow, by our tests."], "caution": "Some of these results are doubtful; see the notes after them.", "values": {"host_band_gap_eV": 9.33, "stable_charges": [3, 2, 1, 0, -1], "transition_levels": [{"charges": "+3/+2", "above_valence_band_eV": 6.3, "below_conduction_band_eV": 3.03}, {"charges": "+2/+1", "above_valence_band_eV": 7.91, "below_conduction_band_eV": 1.42}, {"charges": "+1/0", "above_valence_band_eV": 8.07, "below_conduction_band_eV": 1.26}, {"charges": "0/-1", "above_valence_band_eV": 8.93, "below_conduction_band_eV": 0.4}]}, "structure": {"cell": {"a": 5.536, "b": 5.792, "c": 9.666, "beta": 123.73}, "sites": [["Na", "2a", 0, 0, 0], ["Na", "4e", 0.221, 0.0596, 0.7399], ["Sc", "2d", 0.5, 0, 0.5], ["F", "4e", 0.1474, 0.1792, 0.4455], ["F", "4e", 0.2483, 0.7137, 0.4198], ["F", "4e", 0.3966, 0.0682, 0.2681]], "relaxed_in": "r²SCAN", "starting_structure": "a measured one from the Crystallography Open Database"}, "ground_state": {"method": "r²SCAN", "program": "our DFT code", "energy_above_hull_meV_per_atom": 0, "magnetic_order": "none"}, "notes_on_the_results": {"notes": ["As the Fermi level rises through the gap, the defect's charge goes from +3 to +2, then +1, then 0, then −1. (+3/+2) lies 6.30 eV above the valence-band top and 3.03 eV below the conduction-band bottom. (+2/+1) lies 7.91 eV above the valence-band top and 1.42 eV below the conduction-band bottom. (+1/0) lies 8.07 eV above the valence-band top and 1.26 eV below the conduction-band bottom. (0/−1) lies 8.93 eV above the valence-band top and 0.40 eV below the conduction-band bottom.", "Counting from the valence-band top, the study from r²SCAN's energies, in the same gap, has (+3/+2) at 6.27 eV; (+2/+1) at 7.72 eV; (+1/0) at 7.88 eV; (0/−1) at 8.82 eV.", "At a charge of +3, it has 6 F at 1.97 to 2.18 Å, and one Na atom has moved 1.5 Å away from it. At a charge of +2, with one unpaired electron and 92% of the atoms' spin on one Sc, it has 6 F at 2.02 to 2.30 Å, and one Na atom has moved 1.4 Å away from it. At a charge of +1, it has 5 F at 1.98 to 2.18 Å, and one Na atom has moved 1.4 Å away from it. At a charge of 0, with one unpaired electron and 92% of the atoms' spin on two Sc, it has 5 F at 2.00 to 2.40 Å, and one Sc atom has moved 1.5 Å away from it. At a charge of −1, it has 4 F at 1.97 to 2.23 Å, and 3 F atoms have moved 1.0 to 1.1 Å off their sites.", "In r²SCAN another spin lay about as low at a charge of +1. The hybrid may not have been run with that spin, so such a charge may be more stable than it seems here.", "The charge +1 is stable by only 0.08 eV, which is within this method's error, so it may not be stable at all. In the study in r²SCAN, the last electron at a charge of −1 is bound hardly more deeply, if at all, than one that traps itself in the perfect crystal, which gains 1.95 eV with its self-interaction avoided. So it may belong or pass to the host, and that charge may not be stable. HSE06 often makes so wide a gap too narrow, by a few tenths of an eV or, in the widest, by over 2 eV, so levels may lie further from one edge or both than is given, and one just inside the true gap may be missed."], "on_the_method": {"known_error": "This sort of defect wasn't checked systematically, but donors' levels deeper than 0.1 eV were 0.3 eV from measured ones on average, and anion vacancies' 0.5 eV."}}, "run_times": {"this_property": ["Our DFT code, r²SCAN single point (20 atoms, 36 k-points): 8 s on 4 vCPUs (AMD EPYC).", "Our DFT code, HSE06 single point with band energies (20 atoms, 24 k-points, bands at 8 k-points): 95 s on 16 vCPUs (AMD EPYC).", "Our DFT code, r²SCAN single point with band energies (20 atoms, 72 k-points, bands at 4 k-points): 17 s on 4 vCPUs (AMD EPYC).", "Our DFT code, r²SCAN DFPT Γ-point phonons, permittivity and Born charges with their ground state (20 atoms, 36 k-points, further k-points of its own for the field's response): 33 s on 16 vCPUs (AMD EPYC).", "pydefect, finite-size charge corrections, 22 runs: 2 to 4 s each on 4 vCPUs, summing to 58 s.", "Its runs, timed or not, include those on the perfect crystal, and the semilocal search for the defect's structures."]}}